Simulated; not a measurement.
{"formula": "CsNbN2", "space_group": "Fd-3m", "property": "spin–orbit splittings at the band edges", "method": {"name": "r²SCAN with spin–orbit coupling", "program": "dft", "known_error": "In our tests on 11 semiconductors with no atom heavier than tellurium, r²SCAN's split-off energies were typically 5% under the measured ones (in Carrier and Wei, arXiv:cond-mat/0403409), while its gaps are usually too narrow, and its spin splittings have had only one test against measurement (Sakano et al., arXiv:1205.3005)."}, "notes": ["The bands, and so the gap, were made self-consistent with spin–orbit coupling, with no atom moved.", "The crystal has an inversion, which with time reversal keeps every level twofold, so no band's spins are split.", "The remaining notes are on the crystal's structure and ground state.", "A real form can lie above another if it is made at high pressure or temperature. DFT can also misrank two forms, as r²SCAN puts rutile above anatase, and hcp Co above bcc.", "The gap in r²SCAN is typically 20 to 30% too narrow, by our tests."], "structure": {"origin_choice": 2, "cell": {"a": 8.894}, "sites": [["Cs", "8a", 0.125, 0.125, 0.125], ["Nb", "8b", 0.375, 0.375, 0.375], ["N", "16d", 0.5, 0.5, 0.5]], "relaxed_in": "r²SCAN", "starting_structure": "a calculated one from the Materials Project"}, "values": {"r²SCAN_gap_without_the_coupling_eV": 2.01, "r²SCAN_gap_with_the_coupling_eV": 2.0, "valence_top_at": "L", "conduction_bottom_at": "Γ", "valence_spin_splitting_meV": 0, "valence_spin_splitting_coefficient_α_eV_Å": 0, "conduction_spin_splitting_meV": 0, "conduction_spin_splitting_coefficient_α_eV_Å": 0}, "ground_state": {"method": "r²SCAN", "program": "dft", "energy_above_hull_meV_per_atom": 9, "magnetic_order": "none"}, "notes_on_the_results": {"notes": ["Without the coupling, neither edge is a threefold level that lies clear of the other bands, so no split-off energy is given.", "The remaining notes are on the crystal's structure and ground state.", "The crystal lies 9 meV per atom above another structure of this formula, one from the Materials Project in space group Pbca."]}, "run_times": {"this_property": ["r²SCAN+SOC single point with band energies (8 atoms, 4×4×4 k-mesh, with a search for the band edges over many further k-points): 8 s on 16 vCPUs (AMD EPYC)."]}}